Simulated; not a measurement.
{"formula": "ThRu4B4", "space_group": "I4_1/acd", "property": "orbital make-up of the electronic states", "method": {"name": "r²SCAN, with Löwdin's projections of the states", "program": "our DFT code", "known_error": "In our tests on 61 crystals, our DFT code and VASP agreed within 0.05 eV on a centre and 1 point on a share nine times in ten, but another choice of orbitals often changes a share by 10 to 60% of itself, and typically moves a centre by 0.1 eV, or by 0.3 for an early metal's d and 0.7 for a metal's p."}, "notes": ["Our DFT code projects the states on free atoms' orbitals, made orthogonal by Löwdin's method, and our own script averages over energy, so counts and shares are approximate.", "A shell's centre is the mean energy of the middle 80% of its filled states, over all its element's atoms, and its marks are the means around their 10% and 90% points. Its count includes its share of the bonds, so a formally empty shell has one too.", "Energies are from the Fermi level, and states are counted down to −12 eV, or −17 for Th 6d and B 2p. A shell may have gaps between its marks, so its centre is a mean and needn't be a level. Weight in a distant band can pull a mark far out, and the centre too.", "Densities of states are of both spins, and are converged to about 5%, except beside narrow peaks and in dips. Those at the Fermi level are averaged over about 0.1 eV, so beside a steep edge they take in its tail.", "The rest of the states lies in shells that aren't named, such as most elements' outer s, or in no orbital, as between the atoms. Most metals' empty p shells aren't projected on, so their neighbours' counts and shares take in part of that weight.", "The d shell of Th is wide enough to take in part of the neighbours' states, so its weight in the filled states and at the Fermi level can be too high.", "The f shell of Th is empty in the free atom, so its count is mixed in from other states, and its weight in the filled states and at the Fermi level depends much on the projection.", "These states are calculated without spin–orbit coupling, which would split Th 5f and Th 6d."], "structure": {"origin_choice": 2, "cell": {"a": 7.534, "c": 15.165}, "sites": [["Th", "8b", 0, 0.25, 0.125], ["Ru", "32g", 0.1142, 0.1045, 0.4362], ["B", "32g", 0.1467, 0.0837, 0.2928]], "relaxed_in": "r²SCAN", "starting_structure": "a calculated one from the Materials Project"}, "values": {"filled_shells": {"Th 6d": {"electrons_per_atom": 2.5, "centre_eV": -3.32, "lower_mark_eV": -8.3, "upper_mark_eV": -0.6}, "Th 5f": {"electrons_per_atom": 0.7, "centre_eV": -2.05, "lower_mark_eV": -5.5, "upper_mark_eV": -0.4}, "Ru 4d": {"electrons_per_atom": 7.1, "centre_eV": -2.85, "lower_mark_eV": -6.0, "upper_mark_eV": -0.6}, "B 2p": {"electrons_per_atom": 2.3, "centre_eV": -4.17, "lower_mark_eV": -7.2, "upper_mark_eV": -1.4}}, "states_at_the_fermi_level_per_eV_per_atom": 0.13, "mean_states_per_eV_per_atom_in_ranges_from_the_fermi_level": {"−1.5 to 0 eV": 0.8, "−0.3 to 0 eV": 0.52, "0 to 0.3 eV": 0.05, "0 to 1.5 eV": 0.3}, "shares_at_the_fermi_level_percent": {"Ru 4d": 62, "B 2p": 19, "Th 6d": 6, "Th 5f": 4, "the rest": 9}, "states_at_the_fermi_level_per_eV_per_atom_of_its_element": {"Th 6d": 0.068, "Th 5f": 0.049, "Ru 4d": 0.18, "B 2p": 0.053}}, "ground_state": {"method": "r²SCAN", "program": "our DFT code", "energy_above_hull_meV_per_atom": 0, "magnetic_order": "none"}, "notes_on_the_results": {"notes": ["Within 1.5 eV of the Fermi level the density of states, per eV and atom and averaged over about 0.1 eV, is highest (1.03) at −0.80 eV. Within 1.5 eV of the Fermi level it is lowest (0.038) at +0.20 eV."]}, "run_times": {"this_property": ["Our DFT code, r²SCAN single point with density of states (36 atoms, 6×6×6 k-mesh, 10×10×10 k-mesh for the density of states): 96 s on 16 vCPUs (AMD EPYC)."]}}